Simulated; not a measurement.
{"formula": "BiRhS2", "space_group": "P3m1", "property": "electric field gradients and quadrupole couplings", "method": {"name": "r²SCAN+rVV10", "program": "dft", "known_error": "In our tests on 74 crystals, 83 quadrupole couplings of various elements lay typically 10% from the measured ones, and within 25% four times in five, though small ones can be far off."}, "notes": ["The gradients are for atoms at rest. Vzz is the tensor's principal value of largest size. A coupling is the size of eQVzz/h, for the isotope's tabulated quadrupole moment Q (Stone, IAEA, INDC(NDS)-0833, 2021, and for Bi arXiv:2503.19488). A site's number counts its element's sites in the structure's order. The gradients are calculated with harder PAW data than usual, which can change the gradients at elements other than Bi by about a tenth.", "Spin–orbit coupling is left out, which can move the gradients at and beside Bi. In our tests it moved some heavy elements' by next to nothing, and Bi's in Bi₂Se₃ by over half."], "caution": "Some of these results are doubtful; see the notes after them.", "values": {"sites": {"Bi": {"Vzz_1e21_V_per_m2": 49.5, "asymmetry": 0.0, "Vzz_axis": "along c (towards a neighbouring S)", "isotope": "209Bi", "quadrupole_coupling_size_MHz": 505, "highest_NQR_line_MHz": 84.2}, "Rh": {"Vzz_1e21_V_per_m2": 4.71, "asymmetry": 0.0}, "S1": {"Vzz_1e21_V_per_m2": 5.81, "asymmetry": 0.0, "isotope": "33S", "quadrupole_coupling_size_MHz": 9.75, "highest_NQR_line_MHz": 4.88}, "S2": {"Vzz_1e21_V_per_m2": -2.28, "asymmetry": 0.0, "isotope": "33S", "quadrupole_coupling_size_MHz": 3.83, "highest_NQR_line_MHz": 1.91}}}, "structure": {"cell": {"a": 3.509, "c": 7.839}, "sites": [["Bi", "1a", 0, 0, 0], ["Rh", "1b", "1/3", "2/3", 0.4896], ["S", "1a", 0, 0, 0.3393], ["S", "1c", "2/3", "1/3", 0.65]], "relaxed_in": "r²SCAN+rVV10", "starting_structure": "a calculated one from the Alexandria database"}, "ground_state": {"method": "r²SCAN+rVV10", "program": "dft", "energy_above_hull_meV_per_atom": 83, "magnetic_order": "none"}, "notes_on_the_results": {"notes": ["By Löwdin's projections, Bi's p orbital along the axis of Vzz holds 0.74 electrons, and the two across it 1.01 each on average. These counts move charge from anions to cations, so they compare only between sites with like neighbours, and to about 0.03 electron. In our tests such counts followed large changes of a gradient, but not always those of about 10%.", "At Rh, S1 and S2, a coarser mesh of k-points may change the gradient by up to a quarter, or by 0.04 × 10²¹ V/m² where it is small."]}, "run_times": {"this_property": ["r²SCAN+rVV10 single point with electric field gradients, 2 runs (4 atoms, 800 eV cutoff): 35 s (5,819 k-points) and 38 s (15,360 k-points) on 16 vCPUs.", "r²SCAN+rVV10 single point (4 atoms, 3,087 k-points): 38 s on 4 vCPUs (Intel Xeon).", "Together these used 22 vCPU-minutes."]}}